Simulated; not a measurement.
{"what": "Modifying a surface, as before an etch: added H, on Si(110), with one H on each top Si atom", "coverage": "12 H atoms in the cell, which is 9.6 per nm², or 2 for each (1×1) cell of the unreconstructed face", "series": "The coverage changes, through 2, 4, 6, 8 and 12 in the cell.", "method": "Plane-wave PAW DFT in our DFT code, with a smooth cutoff centred on 570 eV, a Γ-centred 3×3 mesh, a dipole correction, and Gaussian smearing of 0.02 eV, extrapolated to zero. Slabs and gases were relaxed in r²SCAN+rVV10. RPBE, rev-vdW-DF2 and HSE06 are single points on the r²SCAN+rVV10 structures and lattice, and of those only rev-vdW-DF2 has dispersion. The cell keeps the untreated lattice, so a modified layer can be strained. Energies have no zero-point, thermal or spin–orbit terms, and none is a barrier. Each slab's energy had a search for lower electronic states, spin-polarised ones included (a lighter one in HSE06). Each gas is the lowest of a few shapes, in each functional's own lowest spin, which needn't be the measured ground state.", "starting_surface": "H₂₄Si₆₀, over 125.4 Å². The slab was cut from the bulk crystal, with 5 atomic layers and an H-capped back. The lowest layer and its H are held.", "search": "Basin hopping with short anneals, on the learned potentials PET-MAD-XS and PET-MAD-S (1.6), which have no spin, tried 15,885 structures, with the added atoms on the surface, in its bonds and beneath it. From the lowest, 200 more were tried on another learned potential. In at least one round the lowest there didn't count, as part of its layer had come off or stood too high. The lowest structures on like materials and at a neighbouring coverage (after a further search) were also tried here, first on a learned potential. The structure shown was missed by this coverage's own search, and found by a further search from a neighbouring coverage's lowest. The surface's own atoms could move, but none was added or lost. A structure didn't count if a molecule had come off (but for a hydride that hydrogen bonds hold), if two like added atoms had bonded, if one lay among the held atoms, or if it stood over 6 Å above the starting top. DFT calculated 24 of them and relaxed 21, with PET-MAD-S choosing the optimiser's steps. The lowest in this cell needn't be the real surface's form, nor one that it can reach.", "known_errors": "This kind's check against measurements passed for structures, and missed for energies and levels. In r²SCAN+rVV10, 25 bond lengths of adatoms on metals, Si and Ge were off by a mean 1.3% (0.03 Å), and the commonest site was right in all 30 layers, though for I on Ni(100) the lowest structure was a rebuilt one, and not the measured overlayer. It overbound H, O, Cl and I on metals by a mean 12% of the bond to the free atom (0.41 eV in 14 cases, against a mark of 8%), and by 28% in the four with a halogen. On those 14, rev-vdW-DF2 erred by 12% and RPBE by 5%. They take the lowest calculated coverage, which can be below the measured one. In r²SCAN+rVV10, eight changes of a work function, ionisation energy or electron affinity were off by a mean 38% (0.51 eV, against a mark of 25%), and 11 of 12 measured signs were right. The largest error was 87% (2.6 eV), for O on diamond, where the search found a rebuilt layer that the real surface needn't have. No binding energy was checked on a semiconductor. Against nine measured enthalpies of reactions among main-group gases, the bare electronic energies were off by a mean 2% (0.16 eV) in r²SCAN+rVV10, 8% in RPBE, 5% in rev-vdW-DF2 and 2% in HSE06. Against four of tungsten's fluorides, which also lack spin–orbit coupling, r²SCAN+rVV10 overbound by a mean 7% (0.9 eV). Removal energies haven't been checked against measurements, and aren't etch rates. They can jump by several eV between coverages, with how well the hole heals. Of about 1,600 whose remaining atoms another calculation also reached, a fifth were over 10% lower with the rest in its lowest known form. RPBE's removal energies can be far below the others'. In one test each on Si, TiN and HfO₂, relaxing the slabs in RPBE at its own volume raised them by 1, 5 and 19% (up to 0.65 eV), which closed under a fifth of that difference. A second search, twice as hard and from another seed, ended over 0.05 eV a cell above or below the first in 3 of 78 plain overlayers, and in 33 of 76 rebuilt layers. Those 33 differed by a median 3% of the mean reaction energy (0.04 eV), and four by over 10%. On the same structures and one k-point, VASP differed from our DFT code by a mean 0.7% in both 173 reaction energies (0.01 eV) and 100 removal energies (0.03 eV). Lower structures can still have been missed. A rebuilt layer's shift of levels depends on the structure that its search ended in, which all the methods share. In 76 such layers a second search moved it by a mean 22% (0.24 eV) in r²SCAN+rVV10, and by up to 2 eV, with a change of sign. It moved 78 plain overlayers' shifts by a mean 4%, and seven of those by 0.05 to 0.5 eV.", "lowest_structure_in_r²SCAN+rVV10": "Back bonds broken in the cell: 11. Added atoms that lie beneath a neighbour: 1. Atoms other than H, N, O, S and halogens that lie over 1.2 Å from the starting places that they best match: 5 Si (up to 7.0 Å; 5 lifted by over 1.5 Å, and at most 3.8). New bonds among the surface's own atoms: 5 Si–Si.", "reaction_energies_eV (negative is downhill)": [{"reaction": "1/2 H₂(g) → H(surface)", "mean_from_the_starting_surface": {"r²SCAN+rVV10": 0.05, "RPBE": 0.07, "rev-vdW-DF2": 0.06, "HSE06": 0.03}, "methods_on_its_sign": "too near zero to tell", "mean_from_8_to_12_in_the_cell": {"r²SCAN+rVV10": 0.02, "RPBE": 0.05, "rev-vdW-DF2": 0.04, "HSE06": 0.01}}, {"reaction": "H(g) → H(surface)", "mean_from_the_starting_surface": {"r²SCAN+rVV10": -2.29, "RPBE": -2.21, "rev-vdW-DF2": -2.37, "HSE06": -2.23}, "methods_on_its_sign": "they agree"}], "taking_off_an_atom": {"about": "The energy to take one atom of the surface into the gas, alone or with ligands from within 5 Å. PET-MAD-S ranked up to 12 unlike atoms that have enough within that reach, mostly with only their own and the nearest others, and DFT relaxed what the easiest of those left behind. That had no further search, so each value is an upper bound on its reaction's energy in this cell. A lone atom was taken from a modified site. Bonds and moves are net changes, since a like atom can drop into the hole. Only these products were tried.", "from_this_surface": [{"leaves_as": "SiH₃(g)", "its_unpaired_electrons_in_r²SCAN+rVV10": 1, "energy_eV": {"r²SCAN+rVV10": 2.96, "RPBE": 2.28, "rev-vdW-DF2": 3.01, "HSE06": 2.74}, "methods_on_the_sign": "they agree", "bonds_cut": {"Si–Si": 1}, "its_ligands": "It had 3 of its 3 ligands already.", "atoms_tried": 9, "largest_move_of_the_rest_Å": 0.18}, {"leaves_as": "SiH₂(g)", "its_unpaired_electrons_in_r²SCAN+rVV10": 0, "energy_eV": {"r²SCAN+rVV10": 2.86, "RPBE": 2.19, "rev-vdW-DF2": 2.6, "HSE06": 2.55}, "methods_on_the_sign": "they agree", "bonds_cut": {"Si–Si": 1, "Si–H": 1}, "net_bonds_gained_by_the_rest": {"Si–H": 1}, "its_ligands": "It had 2 of its 2 ligands already.", "atoms_tried": 9, "largest_move_of_the_rest_Å": 1.46}, {"leaves_as": "SiH₄(g)", "its_unpaired_electrons_in_r²SCAN+rVV10": 0, "energy_eV": {"r²SCAN+rVV10": 1.29, "RPBE": 0.77, "rev-vdW-DF2": 1.22, "HSE06": 1.06}, "methods_on_the_sign": "they agree", "bonds_cut": {"Si–Si": 2, "Si–H": 2}, "net_bonds_gained_by_the_rest": {"Si–Si": 2}, "its_ligands": "It had 2 of its 4 ligands, and took 2 from other atoms.", "atoms_tried": 9, "largest_move_of_the_rest_Å": 1.91, "with_the_rest_in_its_lowest_known_form": {"about": "Another calculation reached a lower structure of the remaining atoms, by taking SiH₄ off the surface with added H (12 in the cell), in another structure of that surface. Getting there from this one may take several hops, which weren't calculated.", "energy_eV": {"r²SCAN+rVV10": 1.18, "RPBE": 0.73, "rev-vdW-DF2": 1.06, "HSE06": 0.99}}}], "from_the_starting_surface": [{"leaves_as": "SiH(g)", "its_unpaired_electrons_in_r²SCAN+rVV10": 1, "energy_eV": {"r²SCAN+rVV10": 6.34, "RPBE": 5.36, "rev-vdW-DF2": 5.85, "HSE06": 6.21}, "methods_on_the_sign": "they agree", "bonds_cut": {"Si–Si": 3}, "net_bonds_gained_by_the_rest": {"Si–Si": 2}, "its_ligands": "It had 1 of its 1 ligand already.", "atoms_tried": 2, "largest_move_of_the_rest_Å": 1.29, "doubts": ["Some of these results are doubtful; see the notes after them."], "notes_on_the_results": {"doubts": ["It has little or no gap in r²SCAN+rVV10, and the mesh was chosen for a slab with one."]}}]}, "the_modified_layer": {"about": "All in r²SCAN+rVV10, as means over each group. For the surface's own atoms, two numbers are the values before and after the modification. Bonds are judged by distance. A back bond joins two of the starting surface's atoms, other than H and terminal groups, and counts as broken once it's 25% longer or another atom has gone into it. ICOHP (more negative for a stronger covalent bond, and not a bond energy) and the bond order ICOBI come from our DFT code's own, still provisional projection, and compare only between bonds of the same elements. Bader's charges are left out where their basins are in doubt. Löwdin's depend on the projection, and show only trends.", "added_atoms": [{"atoms": "11 H, bonded to 1 Si", "height_over_those_Å": 0.98, "Bader_charge_e": -0.67, "Löwdin_charge_e": -0.06, "H–Si": {"length_Å": 1.49, "ICOHP_eV": -6.03, "ICOBI": 0.95}}, {"atoms": "1 H, bonded to 1 Si, with at least one of those over 0.6 Å above it", "height_over_those_Å": -0.98, "Bader_charge_e": -0.68, "Löwdin_charge_e": -0.08, "H–Si": {"length_Å": 1.484, "ICOHP_eV": -5.94, "ICOBI": 0.97}}], "lowest_and_highest_added_atom_over_the_starting_top_Å": [-1.95, 3.77], "mean_distance_to_the_nearest_like_added_atom_Å": {"H": 2.59}, "the_surface's_atoms": [{"atoms": "5 Si, bonded to 1 H of the added atoms", "rise_Å": -0.02, "Bader_charge_e": [-0.01, 0.67], "change_of_Löwdin_charge_e": 0.12, "back_bonds_an_atom": {"before": 4.0, "kept": 3.0, "broken": 1.0}, "kept_back_bonds": {"to": "Si", "length_Å": [2.353, 2.348], "ICOHP_eV": [-5.53, -5.57], "ICOBI": [0.926, 0.938]}}, {"atoms": "1 lifted Si, bonded to 1 H of the added atoms", "rise_Å": 2.01, "Bader_charge_e": [0.67, 2.06], "change_of_Löwdin_charge_e": 0.25, "back_bonds_an_atom": {"before": 3.0, "kept": 0.0, "broken": 3.0, "new": {"Si": 1.0}}}, {"atoms": "1 Si, bonded to 2 H of the added atoms", "rise_Å": 0.23, "Bader_charge_e": [0.67, 2.08], "change_of_Löwdin_charge_e": 0.25, "back_bonds_an_atom": {"before": 3.0, "kept": 1.0, "broken": 2.0}, "kept_back_bonds": {"to": "Si", "length_Å": [2.349, 2.358], "ICOHP_eV": [-5.53, -5.47], "ICOBI": [0.948, 0.958]}}, {"atoms": "2 lifted Si, bonded to 2 H of the added atoms", "rise_Å": 2.95, "Bader_charge_e": [0.67, null], "change_of_Löwdin_charge_e": 0.26, "back_bonds_an_atom": {"before": 3.0, "kept": 0.0, "broken": 3.0, "new": {"Si": 1.0}}}], "broken_back_bonds_in_the_cell": 11}, "levels_eV": {"about": "The edges are the highest filled and lowest empty levels on the mesh, from the vacuum over the top face. The whole slab's are often states of its untreated back, so the upper half's take only levels with a third or more of their weight above about the starting slab's middle, and can jump by 1 eV or more as a level crosses that share. They are a thin slab's, which may be surface states, and aren't the bulk's ionisation energy or electron affinity.", "edges": {"r²SCAN+rVV10": {"before": {"whole_slab": [-4.82, -3.59], "upper_half": [-4.82, -3.59]}, "after": {"whole_slab": [-4.93, -3.61], "upper_half": [-4.93, -3.61]}}, "HSE06": {"before": {"whole_slab": [-5.05, -3.4], "upper_half": [-5.05, -3.4]}, "after": {"whole_slab": [-5.18, -3.44], "upper_half": [-5.18, -3.44]}}}, "rise_of_the_vacuum_level_over_the_held_atoms'_potential": {"r²SCAN+rVV10": 0.07, "RPBE": 0.09, "rev-vdW-DF2": 0.07, "HSE06": 0.09}}, "other_structures": {"others_that_r²SCAN+rVV10_relaxed_to_within_0.01_to_0.2_eV_a_cell": 2, "some_with_other_sites_or_bonds (which needn't be the next lowest)": [{"r²SCAN+rVV10_energy_above_this_one_eV_a_cell": 0.54, "added_atoms": "11 H bonded to 1 Si; 1 H bonded to 1 Si, with at least one of those over 0.6 Å above it. Broken bonds of the surface's own: 7. New ones: 1."}]}, "structure": {"about": "Relaxed in r²SCAN+rVV10, in Cartesian Å, and without its 48 deepest atoms.", "cell": [[11.531, 0.0, 0.0], [0.0, 10.872, 0.0], [0.0, 0.0, 30.0]], "added": ["H 6.79 3.07 15.86", "H 6.27 5.24 14.94", "H 3.07 9.28 14.40", "H 6.25 0.03 14.21", "H 3.47 9.68 12.05", "H 1.54 0.48 11.61", "H 11.31 9.78 11.13", "H 5.78 8.99 10.18", "H 3.83 0.50 10.18", "H 9.48 8.98 10.16", "H 1.97 9.02 10.14", "H 7.74 0.48 10.14"], "others": ["Si 6.83 3.91 14.63", "H 8.26 4.08 14.24", "H 3.57 5.80 14.00", "H 4.25 2.69 13.30", "H 5.46 6.98 13.11", "Si 2.89 8.73 13.03", "Si 5.68 2.81 12.91", "Si 6.56 0.64 12.89", "Si 4.02 6.68 12.89", "H 1.44 8.58 12.76", "H 8.03 0.67 12.72", "H 11.52 6.31 12.10", "H 1.91 3.23 12.09", "H 9.59 3.22 12.09", "H 7.70 6.30 12.07", "H 10.77 1.07 12.04", "H 5.97 10.66 11.82", "Si 0.14 0.34 11.11", "Si 5.76 4.06 10.91", "Si 3.86 5.44 10.90", "Si 11.53 5.44 10.89", "Si 1.93 4.11 10.88", "Si 9.61 4.09 10.87", "Si 7.68 5.41 10.87", "Si 0.01 1.37 8.99", "Si 11.52 6.81 8.98", "Si 5.77 2.70 8.98", "Si 3.85 6.79 8.97", "Si 1.92 2.74 8.97", "Si 9.62 2.72 8.96", "Si 3.84 1.37 8.96", "Si 7.67 6.77 8.95", "Si 5.76 8.14 8.95", "Si 9.57 8.13 8.94", "Si 1.93 8.14 8.94", "Si 7.71 1.37 8.94"]}, "run_times": ["r²SCAN+rVV10 relaxation of the starting surface in our DFT code, with other functionals' single points (84 atoms): 344 s on 16 vCPUs (AMD EPYC).", "r²SCAN+rVV10 relaxations of a gas in our DFT code, with other functionals' single points, 6 runs (1 to 5 atoms): 29 to 682 s each on 8 vCPUs (AMD EPYC).", "relaxations with the treatment undone, on the learned potential PET-MAD-S (1.6): 33 s on 16 vCPUs (AMD EPYC 9755).", "r²SCAN+rVV10 relaxations of the surfaces that products leave behind, in our DFT code, with other functionals' single points, 2 runs (82 to 92 atoms): 886 to 2,432 s each on 16 vCPUs (AMD EPYC).", "HSE06 single points in our DFT code, from r²SCAN+rVV10's states (84 atoms): 1,144 s on 32 vCPUs (Intel Xeon).", "a look for atoms to remove, on the learned potential PET-MAD-S (1.6), 2 runs: 26 to 66 s each on 16 vCPUs (Intel Xeon).", "basin hopping on the learned potentials PET-MAD-XS and PET-MAD-S (1.6), 3 runs (96 atoms): 2,692 to 4,296 s each on 16 vCPUs (AMD EPYC).", "random changes to structures, with no calculation: 6 s on 4 vCPUs (Intel Xeon).", "relaxations with a learned potential, and not DFT, 5 runs (96 atoms): 1 to 17 s each on one shared H100.", "r²SCAN+rVV10 relaxations of a coverage's candidates in our DFT code, with other functionals' single points, 2 runs (96 atoms): 1,536 to 4,449 s each on 16 vCPUs (Intel Xeon).", "HSE06 single points in our DFT code, from r²SCAN+rVV10's states (96 atoms): 94 s on one H100."]}